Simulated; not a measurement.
{"formula": "PuMgRuRh", "space_group": "F-43m", "property": "optical response and colour of a metal", "method": {"name": "r²SCAN", "program": "dft", "known_error": "In our tests on 21 metals, its reflectance near 633 nm missed the measured one by 4 percentage points in the median, but by 19 to 28 in copper, TiN and AuAl₂, and in an earlier test by 38 in VN."}, "notes": ["The spectrum is that of independent particles, without local fields or spin–orbit coupling. The free electrons' damping isn't calculated, but taken as 0.1 eV. The transitions between bands are smeared by 0.1 eV, and their lifetimes, which would smooth peaks and dips, are left out.", "A reflectance is a flat surface's at normal incidence, and the colour is that of its mirror reflection in daylight. They and ε are means over polarisations. The film is free-standing and has that mean ε, and the sunlight is AM1.5G. The sphere is far smaller than the wavelength, and a value for a range is a mean over photon energy.", "These are the figures of the magnetic order that is given, and can change much with that order. The plasma energy and colour can be far off if the moments are false. Correlation, which makes the electrons of a narrow f band heavier, is left out, so the real plasma energies are probably lower. r²SCAN misplaces the f levels of Pu, so the transitions from or to them are unreliable.", "The lowest plasmon is taken as the first energy at which ε₁ rises through zero with an ε₂ under 2, or under 5 if that zero is sharp. The strongest peak of energy loss can lie far higher. Over 8 eV ε₁ often grazes zero, so the plasmon can be many eV wide, and another zero could have counted. Its energy hasn't been tested against measurement.", "The remaining notes are on the crystal's structure and ground state.", "A partly filled 5f shell has several states in r²SCAN, and a calculation can end in one that is up to 0.1 eV per atom above the lowest, with another gap and another ranking of the magnetic orders. In our tests, r²SCAN's volumes for metals with moments on plutonium ran from 6% too small to 10% too large.", "The ground state's moments on plutonium are the spins alone, without the orbital moments that spin–orbit coupling brings. The real moments on plutonium, and their order, may be quite different, and in many such metals they vanish.", "DFT can miss strong correlation in the 5f bands of plutonium, so the real states at the Fermi level may be quite different.", "r²SCAN can give a metal moments that are too large, or that the real one lacks, and can choose the wrong order."], "structure": {"cell": {"a": 6.507}, "sites": [["Pu", "4a", 0, 0, 0], ["Mg", "4b", 0.5, 0.5, 0.5], ["Ru", "4c", 0.25, 0.25, 0.25], ["Rh", "4d", 0.75, 0.75, 0.75]], "relaxed_in": "r²SCAN", "starting_structure": "a calculated one from the Alexandria database"}, "values": {"unscreened_plasma_energy_of_free_electrons_eV": 3.88, "lowest_plasmon_eV": 14.1, "interband_onset_eV": null, "reflectance_percent": {"450 nm": 49, "550 nm": 54, "633 nm": 54, "650 nm": 55}, "permittivity_at_633_nm": {"ε1": 1.3, "ε2": 22}, "interband_ε2": {"0.5 eV": 48, "0.75 eV": 41, "1 eV": 43, "1.25 eV": 40, "1.5 eV": 28, "2 eV": 22, "3 eV": 18, "5 eV": 9.9}, "colour_CIELAB": {"L*": 78, "a*": 1, "b*": 4, "C*": 4}, "sunlight_absorbed_by_an_opaque_piece_percent": 42, "daylight_through_a_10_nm_film_percent": 22, "absorption_of_a_small_sphere_in_water_um2_per_um3": {"400 to 700 nm": 13, "700 to 1350 nm": 4.3}, "mean_interband_ε2_from_800_to_2500_nm": 40}, "ground_state": {"method": "r²SCAN", "program": "dft", "energy_above_hull_meV_per_atom": 49, "magnetic_order": "ferromagnetic"}, "notes_on_the_results": {"notes": ["The mean ε₁ first rises through zero at 0.68 eV, but with an ε₂ of 45 that is too damped to count as a plasmon. The lowest zero that is sharp, or has little loss, is the plasmon at 14.10 eV.", "The mean ε₂ of the transitions between bands is already over 1 at 0.3 eV, the lowest energy that is looked at, so no onset is given. A clear window, in which it stays under 1 just above the plasmon, is looked for only where the plasmon lies under 5 eV.", "The absorption of a small sphere of it in water has no strong, clear peak between 0.5 and 5 eV, but rises to 54 μm² per μm³ by 5 eV. The sphere's plasmon needs ε₁ near −3.5 and a small ε₂."]}, "run_times": {"this_property": ["r²SCAN single point with independent-particle optics (4 atoms, 15×15×15 k-mesh, 44 empty bands, k·p interpolation between the k-points, spin-polarised): 30 min on 4 vCPUs (Intel Xeon)."]}}